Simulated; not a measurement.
{"formula": "Bi2Si2O7", "space_group": "C2/m", "property": "surface energy and band edges", "of": {"face": "(0 1 0)", "termination": "Bi, with 2 O at 0.45 Å beneath it as cut"}, "method": {"name": "r²SCAN on a slab, with HSE06 for the band edges that are marked so", "program": "dft", "known_error": "In our tests on ten faces, ionisation energies were on average 0.4 eV off in HSE06 and 0.8 in r²SCAN, and up to 1.1 and 1.7 too low (MgO), and seven faces' affinities 0.3 and 0.4 eV off on average, and up to 0.9 and 1.2; the surface energy is untested."}, "notes": ["The cut breaks 12.1 Bi–O (2.46 Å) bonds per nm², for the two new faces together.", "The slab is bare and stoichiometric. A learned potential (PET-OMat) chose its cut and starting positions, from which r²SCAN relaxed it, with its middle held. A reconstruction may have been missed.", "The remaining notes are on the crystal's structure and ground state.", "With spin–orbit coupling a gap in r²SCAN is usually too narrow, so it needn't be nearer the real one than the gap without."], "structure": {"cell": {"a": 7.093, "b": 9.271, "c": 4.714, "beta": 99.98}, "sites": [["Bi", "4g", 0, 0.306, 0], ["Si", "4i", 0.2185, 0, 0.4285], ["O", "2c", 0, 0, 0.5], ["O", "4i", 0.3692, 0, 0.7355], ["O", "8j", 0.2503, 0.1455, 0.251]], "relaxed_in": "r²SCAN", "starting_structure": "a calculated one, made by putting other elements into a structure from the Materials Project or the Crystallography Open Database and relaxing it with the learned potential PET-OMat", "slab": {"atoms": 55, "thickness_A": 23.2, "surface_cell": {"a": 4.71, "b": 7.09, "gamma": 80.0}}}, "values": {"surface_energy_J_per_m2": 0.47, "ionisation_energy_eV": 5.56, "electron_affinity_eV": 2.81, "ionisation_energy_hse06_eV": 6.03, "electron_affinity_hse06_eV": 2.54, "gap_at_face_eV": 2.74, "tensile_surface_stress_averaged_over_directions_N_per_m": 1.5, "outer_atoms_move_out_from_slab_middle_A": {"Bi": -0.2}}, "ground_state": {"method": "r²SCAN", "program": "dft", "energy_above_hull_meV_per_atom": 53, "magnetic_order": "none"}, "notes_on_the_results": {"notes": ["The values leave out spin–orbit coupling, which takes the crystal's gap from 2.74 to 2.28 eV, and can move both band edges.", "The remaining notes are on the crystal's structure and ground state.", "Without spin–orbit coupling, a wide gap in r²SCAN of an oxide of Bi is typically within about 10% of the measured edge of absorption."]}, "run_times": {"this_property": ["The learned potential PET-OMat, first guess at the structure, which DFT may not use (11 atoms): 14 s on 4 vCPUs (Intel Xeon).", "The learned potential PET-OMat, screening and relaxations of candidate slabs, 3 runs (at most 128 atoms): from 79 s (1 face) to 16 min (13 faces) on 16 vCPUs, summing to 19 min.", "r²SCAN relaxation in a fixed cell, 2 runs (12 k-points, cell with vacuum): 31 s (22 atoms, 8 steps) and 42 s (33 atoms, 6 steps) on 4 vCPUs (Intel Xeon 6975P-C).", "r²SCAN relaxation in a fixed cell, 4 runs (cell with vacuum): from 17 s (33 atoms, 9 k-points, 8 steps) to 25 s (55 atoms, 9 k-points, 6 steps) on 16 vCPUs (AMD EPYC), summing to 86 s.", "r²SCAN single point, 6 runs: from 4 s (11 atoms, 90 k-points) to 26 s (33 atoms, 15 k-points, cell with vacuum) on 4 vCPUs, summing to 83 s.", "r²SCAN single point, 6 runs (cell with vacuum): from 8 s (22 atoms, 20 k-points) to 24 s (55 atoms, 16 k-points) on 16 vCPUs, summing to 89 s.", "r²SCAN single point with band energies, 3 runs (cell with vacuum): from 30 s (33 atoms, 20 k-points, bands at 38 k-points) to 62 s (55 atoms, 16 k-points, bands at 38 k-points) on 16 vCPUs, summing to 2.2 min.", "r²SCAN single point with band energies, 2 runs (11 atoms, bands at 1 k-point): 7 s (54 k-points) and 8 s (75 k-points) on 4 vCPUs (AMD EPYC).", "HSE06 single point with band energies (11 atoms, 75 k-points, bands at 2 k-points): 15 s on 16 vCPUs (AMD EPYC).", "HSE06 single point, 3 runs (cell with vacuum): from 22 s (33 atoms, 6 k-points) to 43 s (33 atoms, 9 k-points) on 16 vCPUs (AMD EPYC), summing to 91 s.", "Together these used 7.2 vCPU-hours.", "These runs were for 3 cuts of its faces together."]}}